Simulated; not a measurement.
{"material": "AlN with Mg on 25% of the cation sites and Ta on 12.5% of the cation sites, as a (0001) film at +2% biaxial strain", "wanted": "its permittivity, stiffness and piezoelectric constants", "series": ["AlN with 2n Mg on cation sites and n Ta on cation sites, in a cell of 48 formula units, as a film at +2% strain: the number n changes", "AlN with 12 Mg on cation sites and 6 Ta on cation sites, in a cell of 48 formula units, as a film: the strain changes"], "method": "Plane-wave PAW DFT in our DFT code, at 0 K, in a neutral periodic cell of 48 formula units, Al30Mg12Ta6N48, with a smooth cutoff centred at 570 eV (510 in HSE06). Structures were searched with the learned potential PET-MAD, and relaxed on the forces of r²SCAN+rVV10. The cations are in one fixed quasi-random arrangement. The film is a bulk cell with no surfaces, whose plane is held at this strain from the same composition's stress-free wurtzite phase (positive is tensile). Its height is free. Values in r²SCAN, PBEsol and LDA are each relaxed again in that functional, on its own lattice. Gaps are between the last filled and the first empty level on four k-points that include Γ, after a search for lower electronic states, and HSE06's are on the r²SCAN+rVV10 structures. Optical permittivities and Born charges are by perturbation theory, on k-points that our DFT code refines. The ions' harmonic response, the stiffness and the Berry phases are by finite differences on the k-point (¼, ¼, ¼).", "definitions": "Permittivities are relative and at fixed strain, stiffnesses are at fixed field, and piezoelectric constants are the proper ones. All are those of one domain, with no part from moving walls, hopping defects or a change of phase. Axis 3 is c, from a cation to the anion that it bonds along c, and the tensors are averaged about it. d33f = e33/C33 and e31f = e31 − e33·C13/C33 are a clamped film's, kt² = e33²/(e33² + ε₀·ε33·C33), and the sound speed is the longitudinal one at open circuit. Stiffnesses are the slopes of the stress in the strained state, and C13 is that of σ3. The effective polar frequency is that at which one vibration with all the Born charges' strength would give the ions' part of the permittivity. The shifts are means along axis 3, for a field or a strain along it, and linearity is tested only there. Coordinations are Hoppe's effective ones.", "known_errors": ["Mean errors of r²SCAN+rVV10 against measurements at room temperature, with marks that were set beforehand: undoped wurtzites' stiffness, 5% on 15 values (mark 10%); undoped wurtzites' piezoelectric constants, 17% on 6 values (mark 20%); undoped wurtzites' static permittivity, 8% on 5 values (mark 15%); AlScN's stiffness, 5% on 14 values (mark 10%) and 8% on 6 changes with doping (mark 50%); AlScN's piezoelectric constants e, 10% on 11 values (mark 20%) and 22% on 2 changes with doping (mark 50%); AlScN's piezoelectric constants d, 13% on 7 values (mark 30%); d33 in wurtzite alloys other than AlScN, 57% on 4 values (mark 30%), which misses; their gain in d33, 37% on 6 changes with doping (mark 50%); AlN alloys' coupling, 36% on 7 values (mark 30%) and 65% on 2 changes with doping (mark 50%), which misses; AlN alloys' sound speed, 6% on 5 values (mark 7%) and 20% on 3 changes with doping (mark 50%); AlN alloys' static permittivity, 19% on 8 values (mark 20%); wurtzites' optical permittivity, 12% on 11 values (mark 10%) and 37% on 5 changes with doping (mark 50%), which misses.", "For AlN and its alloys alone, the sizes were off by these amounts: static permittivity −35 to +15% (9 values); constants e −13 to +24% (14 values); constants d −22 to +28% (9 values); coupling −4 to +94% (7 values); stiffness −16 to +14% (19 values); optical permittivity −6 to −3% (3 values).", "Most alloys' measured values are films' or resonators', and laboratories differ by up to about half, so that error may not all be the method's. Strained films, GaN's piezoelectric constants and hosts other than AlN, GaN and ZnO weren't checked against measurements.", "Against denser k-meshes, in three alloys, the semilocal permittivities, stiffnesses and e33 moved by 0.2% at most, and the shears' e by under 2%.", "In 8 polar cells VASP, along our DFT code's patterns of shifts, differed on average by 12.6% in the ions' part of ε33, 1.2% in e33 and 0.3% in C33.", "In 12 nitride alloys, the standard deviation between two or three quasi-random arrangements was 0 to 8% in e33, 1 to 12% in d33f and 0 to 5% in ε33."], "phases": {"wurtzite": {"static_permittivity_33": {"r²SCAN+rVV10": 12.32, "r²SCAN": 12.21, "PBEsol": 13.52, "LDA": 13.48}, "static_permittivity_11": {"r²SCAN+rVV10": 9.19, "r²SCAN": 9.24, "PBEsol": 9.8, "LDA": 9.55}, "optical_permittivity_33": {"r²SCAN+rVV10": 5.16, "r²SCAN": 5.12, "PBEsol": 5.71, "LDA": 5.65}, "optical_permittivity_11": {"r²SCAN+rVV10": 4.79, "r²SCAN": 4.76, "PBEsol": 5.24, "LDA": 5.17}, "e33_C_per_m2": {"r²SCAN+rVV10": 2.8, "r²SCAN": 2.67, "PBEsol": 3.0, "LDA": 3.22}, "e31_C_per_m2": {"r²SCAN+rVV10": -0.47, "r²SCAN": -0.43, "PBEsol": -0.52, "LDA": -0.57}, "e15_C_per_m2": {"r²SCAN+rVV10": -0.13, "r²SCAN": -0.12, "PBEsol": -0.15, "LDA": -0.17}, "d33f_pm_per_V": {"r²SCAN+rVV10": 16.41, "r²SCAN": 15.22, "PBEsol": 20.5, "LDA": 22.08}, "e31f_C_per_m2": {"r²SCAN+rVV10": -2.33, "r²SCAN": -2.09, "PBEsol": -2.8, "LDA": -3.23}, "thickness_coupling_kt2_percent": {"r²SCAN+rVV10": 29.7, "r²SCAN": 27.3, "PBEsol": 33.9, "LDA": 37.4}, "C33_GPa": {"r²SCAN+rVV10": 171, "r²SCAN": 175, "PBEsol": 146, "LDA": 146}, "C11_GPa": {"r²SCAN+rVV10": 286, "r²SCAN": 283, "PBEsol": 267, "LDA": 283}, "C12_GPa": {"r²SCAN+rVV10": 113, "r²SCAN": 109, "PBEsol": 112, "LDA": 121}, "C13_GPa": {"r²SCAN+rVV10": 113, "r²SCAN": 109, "PBEsol": 112, "LDA": 121}, "C44_GPa": {"r²SCAN+rVV10": 106, "r²SCAN": 105, "PBEsol": 98, "LDA": 103}, "sound_speed_along_c_km_per_s": {"r²SCAN+rVV10": 7.52, "r²SCAN": 7.52, "PBEsol": 7.2, "LDA": 7.28}, "gap_eV": {"r²SCAN+rVV10": 2.02, "r²SCAN": 2.04, "PBEsol": 1.73, "LDA": 1.69, "HSE06": 2.85}, "lattice_constants_A": {"r²SCAN+rVV10": [3.282, 4.94], "r²SCAN": [3.286, 4.958], "PBEsol": [3.291, 4.93], "LDA": [3.265, 4.873]}, "what_explains_them_in_r²SCAN+rVV10": {"c_over_a": 1.505, "mean_u": 0.3961, "least_and_most_buckling_of_a_column_A": [0.33, 0.64], "volume_per_cation_site_A3": 23.04, "density_g_per_cm3": 4.293, "by_element": {"Al": {"coordination": 3.8, "bond_A": 1.911, "bader_charge_e": 2.49, "born_charge_11_33_e": [2.64, 2.78], "shift_against_N_pm_per_MV_per_cm": 0.29, "shift_against_N_pm_per_percent_of_strain": 1.3}, "Ta": {"coordination": 3.9, "bond_A": 1.958, "bader_charge_e": 2.52, "born_charge_11_33_e": [3.73, 4.62], "shift_against_N_pm_per_MV_per_cm": 0.37, "shift_against_N_pm_per_percent_of_strain": 2.16}, "Mg": {"coordination": 3.9, "bond_A": 2.061, "bader_charge_e": 1.7, "born_charge_11_33_e": [1.82, 2.05], "shift_against_N_pm_per_MV_per_cm": 0.34, "shift_against_N_pm_per_percent_of_strain": 1.72}, "N": {"coordination": 3.8, "bond_A": 1.947, "bader_charge_e": -2.3, "born_charge_11_33_e": [-2.57, -2.83]}}, "mean_stress_in_the_plane_GPa": 5.9, "effective_polar_frequency_11_33_per_cm": [588, 501], "ions'_part_of_the_permittivity_33": {"linear": 7.16, "between fields of ±1 MV/cm": 7.15}, "with_the_ions_clamped": {"e33_C_per_m2": -0.33, "C33_GPa": 370}, "ions'_part_of_e33_C_per_m2": {"linear": 3.13, "between strains of ±0.5%": 3.13}}}}, "changes": {"from": "AlN with Mg on 25% of the cation sites and Ta on 12.5% of the cation sites, as a (0001) film at 0% biaxial strain", "the wurtzite phase's static permittivity along c": {"r²SCAN+rVV10": 1.12, "r²SCAN": 1.03, "PBEsol": 1.4, "LDA": 1.51, "methods_agree_on_the_sign": "yes"}, "the wurtzite phase's e33, in C/m²": {"r²SCAN+rVV10": 0.75, "r²SCAN": 0.71, "PBEsol": 0.85, "LDA": 0.91, "methods_agree_on_the_sign": "yes"}, "the wurtzite phase's d33 with its plane clamped, in pm/V": {"r²SCAN+rVV10": 7.59, "r²SCAN": 6.88, "PBEsol": 10.22, "LDA": 11.36, "methods_agree_on_the_sign": "yes"}, "the wurtzite phase's thickness coupling kt², in %": {"r²SCAN+rVV10": 14.3, "r²SCAN": 13.1, "PBEsol": 16.8, "LDA": 18.4, "methods_agree_on_the_sign": "yes"}, "the wurtzite phase's C33, in GPa": {"r²SCAN+rVV10": -62, "r²SCAN": -59, "PBEsol": -64, "LDA": -70, "methods_agree_on_the_sign": "yes"}}, "r²SCAN+rVV10_structure_of_the_wurtzite_phase": {"cell_A": [[9.846, 0.0, 0.0], [0.0, 11.369, 0.0], [0.0, 0.0, 9.88]], "fractional_positions": {"Al": "0.9970 0.0019 0.9913; 0.1679 0.2506 0.9941; 0.9910 0.0015 0.5054; 0.1641 0.2566 0.5012; 0.9930 0.1679 0.7568; 0.1573 0.4197 0.7559; 0.9949 0.6643 0.2489; 0.1681 0.9242 0.2470; 0.9948 0.4883 0.5013; 0.9845 0.6592 0.7543; 0.1612 0.9274 0.7610; 0.3383 0.1675 0.2625; 0.5065 0.4083 0.2557; 0.5071 0.2504 0.4934; 0.3375 0.4884 0.9990; 0.5092 0.7525 0.9910; 0.5057 0.9287 0.2612; 0.5065 0.9168 0.7555; 0.8254 0.2503 0.9923; 0.6634 0.1612 0.2544; 0.6683 0.0009 0.5025; 0.8278 0.2523 0.5054; 0.6731 0.1623 0.7547; 0.8319 0.4162 0.7540; 0.6631 0.4950 0.9944; 0.8279 0.9195 0.2545; 0.6758 0.4928 0.5062; 0.8301 0.7544 0.5043; 0.6742 0.6620 0.7613; 0.8332 0.9192 0.7558", "Ta": "0.9992 0.1644 0.2411; 0.1604 0.7534 0.4880; 0.3328 0.1652 0.7388; 0.3322 0.6665 0.2360; 0.3310 0.6681 0.7624; 0.6742 0.6645 0.2393", "Mg": "0.1604 0.4173 0.2495; 0.9977 0.5003 0.0004; 0.1522 0.7587 0.9981; 0.3369 0.9991 0.0017; 0.5055 0.2522 0.0006; 0.3384 0.0020 0.4873; 0.5083 0.4168 0.7504; 0.3332 0.4877 0.4960; 0.5116 0.7516 0.5010; 0.6697 0.0008 0.9974; 0.8365 0.4161 0.2474; 0.8410 0.7548 0.9890", "N": "0.9980 0.9957 0.1958; 0.1720 0.2361 0.1896; 0.9981 0.1647 0.4412; 0.1529 0.4111 0.4559; 0.0002 0.0055 0.6941; 0.1566 0.2514 0.6962; 0.9999 0.1712 0.9513; 0.1782 0.4091 0.9459; 0.9985 0.5137 0.2054; 0.1612 0.7555 0.2168; 0.9933 0.6677 0.4515; 0.1471 0.9174 0.4415; 0.9966 0.4986 0.6961; 0.1660 0.7588 0.6889; 0.0031 0.6647 0.9321; 0.1570 0.9283 0.9459; 0.3345 0.0018 0.2198; 0.5006 0.2456 0.2142; 0.3298 0.1832 0.4557; 0.5174 0.4129 0.4478; 0.3331 0.9940 0.7031; 0.5065 0.2371 0.6890; 0.3250 0.1725 0.9298; 0.4997 0.4255 0.9550; 0.3460 0.5008 0.1994; 0.5020 0.7568 0.1964; 0.3296 0.6704 0.4339; 0.5154 0.9194 0.4471; 0.3188 0.5097 0.7069; 0.5024 0.7420 0.7102; 0.3398 0.6629 0.9615; 0.5012 0.9048 0.9408; 0.6687 0.9999 0.2086; 0.8296 0.2370 0.1907; 0.6724 0.1653 0.4484; 0.8328 0.4107 0.4565; 0.6689 0.9978 0.6957; 0.8355 0.2480 0.6961; 0.6747 0.1704 0.9385; 0.8205 0.4099 0.9448; 0.6576 0.5013 0.1929; 0.8391 0.7558 0.2066; 0.6823 0.6578 0.4354; 0.8351 0.9171 0.4485; 0.6814 0.5085 0.6948; 0.8289 0.7524 0.6951; 0.6616 0.6606 0.9549; 0.8451 0.9251 0.9395"}}, "run_times": ["one phase's search with PET-MAD, and its r²SCAN+rVV10 relaxations in our DFT code, 2 runs (96 atoms): 169 to 267 s each on 8 vCPUs (AMD EPYC).", "one phase's r²SCAN+rVV10 relaxations in our DFT code as a clamped film, with starts and steps from PET-MAD (96 atoms): 127 s on 8 vCPUs (AMD EPYC).", "r²SCAN+rVV10 relaxations and responses to fields and strains, for 1 phase, in our DFT code (96 atoms): 1,388 s on 16 vCPUs (Intel Xeon).", "the phases relaxed again in r²SCAN, in our DFT code, with steps from PET-MAD (96 atoms): 77 s on 8 vCPUs (AMD EPYC).", "r²SCAN relaxations and responses to fields and strains, for 1 phase, in our DFT code (96 atoms): 454 s on 16 vCPUs (AMD EPYC).", "the phases relaxed again in PBEsol, in our DFT code, with steps from PET-MAD (96 atoms): 84 s on 8 vCPUs (AMD EPYC).", "PBEsol relaxations and responses to fields and strains, for 1 phase, in our DFT code (96 atoms): 373 s on 16 vCPUs (AMD EPYC).", "the phases relaxed again in LDA, in our DFT code, with steps from PET-MAD (96 atoms): 114 s on 8 vCPUs (Intel Xeon).", "LDA relaxations and responses to fields and strains, for 1 phase, in our DFT code (96 atoms): 757 s on 16 vCPUs (Intel Xeon).", "HSE06 single points in our DFT code, with a search for lower electronic states (96 atoms): 460 s on 16 vCPUs (Intel Xeon)."]}